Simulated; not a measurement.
{"material": "amorphous Al₈₅W₁₅ oxide", "family": "optical oxide films and glasses", "design": {"base": "Al", "second": "W", "second_percent": 15, "third": null, "third_percent": 0, "fourth": null, "fourth_percent": 0}, "nominal_atomic_percent": {"Al": 31.19, "O": 63.3, "W": 5.5}, "method": "One cell of this glass, which learned potentials quenched from the melt and DFT then relaxed. One cell's values scatter about the glass's. Springs kept the hot anions from pairing. So fast a quench leaves more disorder than a real glass has, and the composition may really crystallise or unmix. VASP then calculated the cells in r²SCAN+rVV10 at one k-point, without spin. A cell counts as relaxed if no force is over 0.15 eV/Å. A learned potential proposes how the ions follow a strain or a field, and directions in which it slides are pinned. That can leave one cell's modulus a fifth too high. The moduli are Voigt's averages, an upper bound. Neighbours are counted within 1.32 times the cation's usual distance to its three nearest anions, and their means are over the cations. The mean bond length averages each kind of bond's median. The formation energy is from the elements' crystals and molecules, whose runs had their own cutoff and k-meshes, with no correction. The electrons' responses are plain r²SCAN's. The spectrum is of independent electrons on a finer mesh, with the empty bands raised by HSE06's shift. Tauc's line is fitted where α is 30,000 to 200,000 per cm, and no gap is given where it ends well below the cells' lowest transitions. The index is at 633 nm, from ε∞ in a finite field, with that spectrum's dispersion.", "check_against_measurements": {"summary": "Against measurements on dense films and bulk glasses of oxides and oxynitrides, this method's mean error, and its root-mean-square error in a change, were: density 1% low and 5% (45 cases); Young's modulus 18% low and 21% (29 cases); index 1% high and 3% (34 cases); dielectric constant κ 3% low and 37% (76 cases); Tauc gap 13% low and 23% (31 cases, and 1 with no value). Over amorphous materials of all sorts, they were 1% high and 2% for 50 bond lengths, and 1% high and 13% for 53 coordination numbers. No formation energy or thermal conductivity was compared.", "properties": {"density": {"bar": "met", "least_change_taken_as_resolved": "12%"}, "Young's modulus": {"bar": "missed, with an error in a change of 21% (23% among films), against a bar of 11% and 64% for predicting no change", "least_change_taken_as_resolved": "26%"}, "refractive index": {"bar": "missed, with an error in a change of 4.1% among films, against a bar of 3.5% and 19% for predicting no change", "least_change_taken_as_resolved": "7%"}, "dielectric constant κ": {"bar": "missed, with an error in a change of 37% (45% among films), against a bar of 15% and 90% for predicting no change", "least_change_taken_as_resolved": "57%"}, "Tauc gap": {"bar": "missed, with an error in a change of 23%, against a bar of 9% and 39% for predicting no change", "least_change_taken_as_resolved": "26%"}, "mean bond length": {"bar": "missed, with an error in a change of 2.7% among films, against a bar of 2% and 22% for predicting no change", "least_change_taken_as_resolved": "4%"}, "mean coordination number": {"bar": "missed, with an error in a change of 13% (15% among films), against a bar of 10% and 69% for predicting no change", "least_change_taken_as_resolved": "17%"}}}, "atoms_in_the_cell": {"Al": 32, "O": 63, "W": 5}, "density_g_per_cm3": 4.125, "youngs_modulus_gpa": 141.313, "mean_coordination": 4.73, "mean_bond_length_angstrom": 1.82, "formation_energy_ev_per_atom": -3.036, "bulk_modulus_gpa": 109.14, "shear_modulus_gpa": 55.02, "failures": [], "structure_from_the_learned_potential": {"cubic_cell_side_angstrom": 10.404, "positions_angstrom": {"Al": [[1.82, 6.731, 6.208], [0.747, 0.687, 10.254], [5.897, 8.425, 5.308], [8.595, 2.266, 4.605], [8.404, 7.433, 0.726], [9.316, 7.201, 7.07], [6.205, 4.073, 8.039], [2.534, 3.928, 5.148], [8.023, 5.172, 5.348], [6.706, 9.216, 2.532], [1.095, 8.983, 2.59], [5.205, 7.455, 0.666], [7.933, 10.369, 6.789], [5.93, 5.187, 2.576], [5.921, 0.85, 4.588], [1.214, 1.864, 2.918], [8.772, 5.373, 8.938], [1.155, 1.776, 7.48], [3.522, 10.322, 3.517], [4.935, 5.978, 6.541], [8.122, 9.972, 10.16], [5.761, 3.829, 4.869], [8.707, 2.265, 8.876], [0.409, 9.348, 7.549], [0.122, 4.064, 6.566], [6.468, 7.705, 8.579], [0.029, 5.911, 1.589], [3.927, 2.514, 2.884], [8.869, 7.758, 3.889], [0.097, 0.224, 4.816], [5.323, 0.45, 1.139], [0.745, 8.408, 10.35]], "O": [[8.09, 2.501, 2.79], [9.411, 8.338, 9.94], [6.321, 0.473, 2.881], [1.275, 4.734, 0.817], [6.797, 7.14, 10.37], [9.227, 5.74, 0.205], [0.872, 7.449, 1.545], [10.046, 2.678, 7.757], [5.153, 5.443, 8.309], [2.916, 8.68, 2.571], [4.197, 4.343, 5.651], [1.145, 2.029, 1.148], [5.333, 2.613, 8.348], [4.405, 0.586, 9.986], [4.251, 1.406, 4.408], [3.263, 6.507, 7.186], [8.869, 6.727, 5.381], [7.526, 1.319, 7.887], [9.429, 0.734, 9.658], [6.93, 4.598, 1.253], [6.556, 10.041, 5.742], [1.712, 1.905, 9.198], [2.856, 5.771, 3.189], [1.302, 5.194, 5.573], [2.709, 4.453, 9.052], [9.094, 9.058, 7.114], [1.89, 7.159, 9.536], [7.971, 6.745, 8.154], [5.903, 7.56, 6.864], [6.803, 0.863, 0.118], [5.246, 6.792, 2.372], [0.811, 9.851, 1.099], [4.712, 0.095, 7.422], [9.936, 5.411, 7.6], [1.703, 0.207, 3.626], [2.371, 7.731, 4.9], [6.766, 2.359, 5.021], [10.192, 8.995, 3.92], [4.072, 5.962, 0.388], [7.19, 8.293, 3.957], [1.651, 2.954, 6.334], [4.93, 6.746, 4.869], [9.128, 2.986, 0.171], [8.893, 0.731, 5.502], [2.358, 3.045, 3.566], [7.005, 5.007, 3.96], [9.134, 3.813, 5.413], [6.94, 9.458, 8.761], [4.632, 7.819, 9.276], [3.84, 0.941, 2.055], [5.362, 9.079, 1.346], [6.56, 4.741, 6.36], [4.641, 9.152, 4.253], [7.793, 3.918, 8.738], [8.964, 6.863, 2.387], [9.867, 4.471, 2.527], [3.598, 3.241, 1.032], [8.017, 9.124, 1.373], [5.069, 3.772, 3.179], [0.664, 7.688, 7.052], [0.926, 0.271, 6.506], [1.147, 9.691, 9.074], [10.226, 1.779, 3.9]], "W": [[3.437, 6.35, 9.156], [5.617, 0.824, 8.678], [8.489, 3.742, 1.624], [2.167, 3.413, 0.061], [3.61, 7.256, 3.621]]}}, "structure_relaxed_by_dft": {"cubic_cell_side_angstrom": 10.395, "positions_angstrom": {"Al": [[1.821, 6.742, 6.207], [0.752, 0.69, 10.241], [5.889, 8.411, 5.312], [8.598, 2.27, 4.587], [8.403, 7.43, 0.726], [9.304, 7.199, 7.077], [6.191, 4.048, 8.032], [2.53, 3.945, 5.124], [8.015, 5.173, 5.351], [6.7, 9.212, 2.528], [1.097, 8.972, 2.587], [5.191, 7.444, 0.665], [7.929, 10.371, 6.764], [5.926, 5.18, 2.569], [5.924, 0.857, 4.585], [1.222, 1.859, 2.912], [8.759, 5.363, 8.933], [1.165, 1.784, 7.459], [3.521, 10.309, 3.516], [4.935, 5.967, 6.541], [8.116, 9.975, 10.158], [5.758, 3.83, 4.868], [8.705, 2.264, 8.859], [0.408, 9.347, 7.543], [0.124, 4.066, 6.553], [6.461, 7.7, 8.586], [0.032, 5.905, 1.593], [3.931, 2.514, 2.878], [8.857, 7.753, 3.891], [0.1, 0.225, 4.804], [5.304, 0.448, 1.129], [0.756, 8.401, 10.339]], "O": [[8.083, 2.487, 2.784], [9.409, 8.335, 9.935], [6.303, 0.475, 2.879], [1.274, 4.729, 0.837], [6.795, 7.134, 10.379], [9.221, 5.732, 0.207], [0.877, 7.442, 1.549], [10.042, 2.679, 7.74], [5.141, 5.417, 8.309], [2.916, 8.674, 2.562], [4.194, 4.345, 5.646], [1.154, 2.029, 1.143], [5.319, 2.587, 8.323], [4.384, 0.558, 9.97], [4.251, 1.4, 4.408], [3.267, 6.509, 7.181], [8.853, 6.73, 5.382], [7.523, 1.305, 7.881], [9.421, 0.738, 9.651], [6.92, 4.592, 1.247], [6.543, 10.036, 5.735], [1.713, 1.92, 9.182], [2.847, 5.749, 3.251], [1.3, 5.205, 5.571], [2.692, 4.465, 9.03], [9.078, 9.061, 7.116], [1.893, 7.15, 9.534], [7.962, 6.741, 8.159], [5.903, 7.551, 6.87], [6.783, 0.872, 0.117], [5.235, 6.786, 2.381], [0.817, 9.848, 1.1], [4.694, 0.06, 7.411], [9.924, 5.405, 7.596], [1.704, 0.201, 3.627], [2.378, 7.744, 4.906], [6.769, 2.364, 5.012], [10.183, 8.984, 3.919], [4.085, 5.947, 0.394], [7.179, 8.287, 3.954], [1.65, 2.959, 6.305], [4.926, 6.748, 4.88], [9.138, 2.988, 0.16], [8.878, 0.729, 5.473], [2.362, 3.04, 3.556], [6.996, 5.015, 3.959], [9.128, 3.816, 5.402], [6.915, 9.452, 8.78], [4.633, 7.801, 9.269], [3.83, 0.94, 2.054], [5.356, 9.069, 1.347], [6.553, 4.739, 6.361], [4.632, 9.128, 4.246], [7.783, 3.905, 8.724], [8.955, 6.861, 2.385], [9.857, 4.472, 2.539], [3.613, 3.238, 1.027], [8.011, 9.124, 1.374], [5.072, 3.767, 3.178], [0.656, 7.688, 7.046], [0.915, 0.278, 6.491], [1.157, 9.689, 9.066], [10.228, 1.784, 3.891]], "W": [[3.436, 6.322, 9.144], [5.612, 0.792, 8.666], [8.487, 3.739, 1.619], [2.164, 3.41, 0.068], [3.615, 7.259, 3.622]]}}, "run_times": ["melt and quench on the learned potential PET-MAD-S 1.6 (with VASP's single points, to correct its pressure), 6 runs (100 to 104 atoms): 6,875 to 7,283 s each on 4 vCPUs (AMD EPYC).", "r²SCAN+rVV10 relaxation in VASP, 6 runs (100 to 104 atoms): 207 to 759 s each on 16 vCPUs (AMD EPYC, Intel Xeon).", "r²SCAN response to a field in VASP, 4 runs (100 to 104 atoms): 870 to 2,086 s each on 16 vCPUs (AMD EPYC, Intel Xeon).", "r²SCAN+rVV10 force constants in VASP, 4 runs (100 to 104 atoms): 592 to 766 s each on 16 vCPUs (AMD EPYC).", "r²SCAN+rVV10 elastic constants in VASP, 6 runs (100 to 104 atoms): 664 to 1,507 s each on 16 vCPUs (AMD EPYC, Intel Xeon).", "HSE06 levels in VASP, 4 runs (100 to 104 atoms): 101 to 152 s each on 16 vCPUs (AMD EPYC, Intel Xeon).", "r²SCAN optical spectrum in VASP, 4 runs (100 to 104 atoms): 447 to 815 s each on 16 vCPUs (AMD EPYC)."]}